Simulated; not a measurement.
{"formula": "Na3Sb", "space_group": "Fm-3m", "property": "lattice thermal conductivity", "of": {"temperature_K": 600}, "method": {"name": "the phonons' Boltzmann equation with three-phonon, four-phonon and isotope scattering, and wave-like tunnelling between branches, on forces from r²SCAN+rVV10", "program": "The DFT code, phono3py 4.13 and FourPhonon 1.3, with our own scripts for the force constants", "known_error": "In our tests near 300 K, some in PBEsol, crystals that were too anharmonic for this method or had imaginary modes came out at 0.3 to 4 times the measured value."}, "notes": ["An element's sites are numbered in the order in which the structure lists them.", "Wavevectors q are in the reciprocal axes of the conventional cell.", "The values leave out spin–orbit coupling.", "The remaining notes are on the crystal's structure and ground state.", "Without spin–orbit coupling, a narrow gap in r²SCAN+rVV10 of a compound of Sb, Te, Hg or Tl can be too wide as well as too narrow.", "With spin–orbit coupling a gap in r²SCAN+rVV10 is usually too narrow, so it needn't be nearer the real one than the gap without."], "caution": "Some of these results are doubtful; see the notes after them.", "structure": {"cell": {"a": 7.427}, "sites": [["Na", "4a", 0, 0, 0], ["Na", "8c", 0.25, 0.25, 0.25], ["Sb", "4b", 0.5, 0.5, 0.5]], "relaxed_in": "r²SCAN+rVV10", "starting_structure": "a calculated one from the Materials Cloud three-dimensional crystals database, as copied in the data set Massive Atomic Diversity"}, "values": {"conductivity_W_per_m_K": null}, "ground_state": {"method": "r²SCAN+rVV10", "program": "dft", "energy_above_hull_meV_per_atom": 15, "magnetic_order": "none"}, "notes_on_the_results": {"notes": ["The conductivity isn't settled, since in displacements as large as thermal motion's at 600 K the cubic forces are 34.3% of the harmonic ones, and we trust force constants of the lattice at rest only up to 30%. The fitted force constants give no imaginary phonon.", "Its phonons' widths are on average 45.0% of their frequencies, counting none as over 100%, where we trust this perturbation theory only up to 8%. Without four-phonon scattering, whose calculated rates are unsure once they are so high, the mean width would be 20.2%. The solution itself came to 0.43 W/(m K), as a mean over directions. That and the figures below may be far off, and count as no values. In our tests, crystals that were too anharmonic mostly came out at 0.4 to 0.9 times their measured conductivities, but CuI at 4 times. The force constants were fitted to the forces in 72 randomly displaced supercells, with Born charges found by perturbation theory with r²SCAN.", "The heat capacity is 1.60 MJ/(m³ K). In displacements as large as classical thermal motion's, the cubic forces are 34% of the harmonic ones. The strongest bonds set that figure, which says little of a loosely held atom. Over all the modes, most of which carry little heat, the phonons' widths are on average 45.0% of their frequencies, and would be 20.2% without four-phonon scattering. Four-phonon collisions make 43% of the scattering of those that carry the heat.", "Half of the heat is carried by phonons below 44 cm⁻¹, and nine tenths below 159, in a spectrum that reaches 211. Half is carried by free paths of over 0.69 nm, in modes that hold 2.0% of the heat capacity. Half is carried by phonons that are faster than 2.5 km/s, and half by those that live longer than 0.30 ps. These medians follow whichever modes still carry the heat, so more scattering can raise them.", "By frequency, in steps of 20 cm⁻¹ from zero, the shares of the heat are 12, 33, 20, 7, 9, 4, 0, 7 and 5%, with 5% above 180. By branch, counted from the lowest at each wavevector, the first 6 carry 20, 25, 23, 7, 5 and 4%, and the other 6 together 16%.", "These are the 8 modes with the largest shares of the heat on this mesh of 3,375 wavevectors, each with its number of equivalent wavevectors, its frequency, speed and lifetime, and their joint share: branch 3 at q = (1/15, 1/15, 1/15), ×8, 24 cm⁻¹, 4.5 km/s, 2.9 ps, 5.3%; branch 3 at q = (1/5, 1/15, 1/15), ×24, 40 cm⁻¹, 4.1 km/s, 1.1 ps, 3.4%; branch 2 at q = (1/5, 1/15, 1/15), ×24, 27 cm⁻¹, 2.9 km/s, 1.9 ps, 3.0%; branch 3 at q = (2/15, 2/15, 0), ×12, 36 cm⁻¹, 4.0 km/s, 1.7 ps, 2.8%; branch 1 at q = (2/15, 0, 0), ×6, 18 cm⁻¹, 3.0 km/s, 4.2 ps, 2.4%; branch 2 at q = (2/15, 0, 0), ×6, 18 cm⁻¹, 3.0 km/s, 4.2 ps, 2.4%; branch 3 at q = (2/15, 0, 0), ×6, 19 cm⁻¹, 3.1 km/s, 3.9 ps, 2.4%; branch 2 at q = (2/15, 2/15, 0), ×12, 26 cm⁻¹, 3.0 km/s, 2.5 ps, 2.4%. The modes nearest Γ also stand for the longer waves that the mesh misses, so their shares, and those of the lowest frequencies, depend on the mesh. The four-phonon rates are sampled at random, so the lifetime and share of a mode that is scattered mostly that way can be far off.", "It would be 69% higher without four-phonon scattering, the same with one isotope of each element, and the same by relaxation times, which treat every collision as resisting the flow. Tunnelling between modes gives 55% of it, or 0.23 W/(m K), which is left out of the shares of the heat above. Our own correction for the longest sound waves, which phono3py's mesh samples poorly, gives 4% of the conductivity. In grains of 100 nm, whose walls scatter every phonon, it is 0.42 W/(m K), or 98% as much. That includes 0.23 W/(m K) of tunnelling, which was calculated again with the walls' scattering added to the modes' widths. Of the heat in those grains, tunnelling aside, half is carried below 46 cm⁻¹ and nine tenths below 160, and the lowest three branches carry 67%. Tunnelling isn't calculated again for the mean values without four-phonon scattering and with one isotope of each element, but is held at 0.23 W/(m K).", "By the fitted force constants, the lowest optical mode at Γ is 89 cm⁻¹, with 73% of its kinetic energy on Na (66% on Na1) and 27% on Sb; and the lowest mode of the waves that double the cell, at X, is 15 cm⁻¹, moving the atoms mostly across the wavevector, with 66% of its kinetic energy on Na (46% on Na1 and 20% on Na2) and 34% on Sb. Under 40 cm⁻¹ the fit can be off by tens of cm⁻¹, and can hide a weak instability. A mode can be low because its atoms are heavy, so these shares needn't show which atom is held most loosely.", "At 600 K its phonons are strongly damped. Heat then also shifts their frequencies, which is left out, and can change the value by a third or more.", "In its harmonic spectrum, by frozen waves, a mode at Γ or on the zone's boundary is too soft, beside the calculation's noise, to be sure of its frequency or that it's real.", "The remaining notes are on the crystal's structure and ground state.", "The crystal lies 15 meV per atom above another structure of this formula, a measured one (COD 1010292) in space group P6_3/mmc."]}, "run_times": {"this_property": ["Drawing of randomly displaced supercells: 1 s on 4 vCPUs (AMD EPYC).", "r²SCAN+rVV10 single point, 48 runs: from 4 s (24 atoms, 16 k-points) to 19 s (32 atoms, 3×3×3 k-mesh) on 16 vCPUs (AMD EPYC), summing to 6.8 min.", "r²SCAN+rVV10 single point, 28 runs: from 6 s (16 atoms, 16 k-points) to 16 s (28 atoms, 2×2×2 k-mesh) on 4 vCPUs (AMD EPYC), summing to 5.3 min.", "r²SCAN DFPT permittivity and Born charges with their ground state (4 atoms, 6×6×6 k-mesh, 9×9×9 k-mesh for the density and further k-points of its own for the field's response): 26 s on 4 vCPUs (AMD EPYC).", "phono3py and FourPhonon, phonon Boltzmann transport with three-phonon scattering and randomly sampled four-phonon processes, after a fit of force constants to given forces (4 atoms, 3,375 three-phonon q-points): 1.9 min on 16 vCPUs (AMD EPYC).", "Together these used 2.7 vCPU-hours."]}}